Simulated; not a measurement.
{"formula": "Bi3IrS6", "space_group": "P2_1/m", "property": "band gap", "method": {"name": "HSE06, without phonons or spin–orbit coupling, but for the values that name the coupling", "program": "dft", "known_error": "In our tests on nine compounds of Pd, Pt or Ir without moments, none an oxide, fluoride or chloride, HSE06 missed the measured gap by 0.3 eV on average, either way."}, "notes": ["In our tests on eight semiconductors of Ru or Ir, HSE06's gaps were 0.3 eV wider than measured on average, and r²SCAN's were the nearer in six.", "HSE06's band edges were sought on its k-mesh, at points where the ground state's bands lie at or near their edges, and where its own levels pointed to a narrower gap. So a place that symmetry doesn't fix is usually taken from those bands, and is only rough.", "The change that spin–orbit coupling makes to the gap is from HSE06 made self-consistent with it.", "Coordinates of k are in the reciprocal axes of the conventional cell."], "values": {"band_gap_eV": 1.39, "gap_type": "indirect", "valence_top_at": "zone-boundary point k = (0.5, 0, −0.5)", "conduction_bottom_at": "near k = (0.46, 0.38, 0.24)", "least_direct_gap_eV": 1.63, "least_direct_gap_at": "near k = (0.38, 0.02, −0.29)", "band_gap_with_spin_orbit_eV": 1.12, "least_direct_gap_with_spin_orbit_eV": 1.2}, "structure": {"cell": {"a": 9.532, "b": 3.801, "c": 13.475, "beta": 102.22}, "sites": [["Bi", "2e", 0.1186, 0.25, 0.1289], ["Bi", "2e", 0.3535, 0.25, 0.8883], ["Bi", "2e", 0.6385, 0.25, 0.4267], ["Ir", "2e", 0.0184, 0.25, 0.6138], ["S", "2e", 0.1158, 0.25, 0.4683], ["S", "2e", 0.4403, 0.25, 0.0931], ["S", "2e", 0.486, 0.25, 0.6886], ["S", "2e", 0.8448, 0.25, 0.0459], ["S", "2e", 0.8367, 0.25, 0.3177], ["S", "2e", 0.8725, 0.25, 0.7346]], "relaxed_in": "r²SCAN+rVV10", "starting_structure": "a calculated one from the Alexandria database"}, "ground_state": {"method": "r²SCAN+rVV10", "program": "dft", "energy_above_hull_meV_per_atom": 79, "band_gap_eV": 0.94, "band_gap_with_spin_orbit_eV": 0.72, "magnetic_order": "none"}, "notes_on_the_results": {"notes": ["The coupling changes the ground state's gap by at most a third, and on average narrows its direct gaps by under a third of the least one, so the bands are taken not to be inverted by it."]}, "run_times": {"this_property": ["HSE06 single point with band energies, 2 runs (20 atoms, 30 k-points, bands at 10 k-points): 34 to 40 s each on 32 vCPUs (AMD EPYC).", "HSE06 single point with band energies (20 atoms, 15 k-points, bands at 10 k-points): 30 s on 16 vCPUs (AMD EPYC).", "HSE06 single point, 2 runs (20 atoms, 30 k-points): 21 to 23 s each on 32 vCPUs (AMD EPYC).", "HSE06 single point (20 atoms, 15 k-points): 21 s on 16 vCPUs (AMD EPYC).", "HSE06+SOC single point with band energies (20 atoms, 30 k-points, bands at 4 k-points): 3.7 min on 32 vCPUs (AMD EPYC).", "Together these used 3.2 vCPU-hours."]}}